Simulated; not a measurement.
{"formula": "TbInO3", "space_group": "P6_3cm", "property": "relaxed structure and ground state", "method": {"name": "LAK", "program": "VASP 6.6.1", "in_general": "The crystal is relaxed with density functional theory in VASP, a plane-wave PAW code, using LAK, a meta-GGA functional, with spin. DFT starts from a learned potential's guess (PET-MAD or PET-OMat) where that lies near the starting structure, and from the starting structure too where the guess goes far. A few collinear magnetic orders are tried wherever a moment survives, and the relaxation keeps the starting symmetry unless such an order lowers it. All this is at 0 K, for perfectly ordered crystals, without zero-point energy, spin–orbit coupling, a Hubbard U or long-range dispersion forces. VASP gives the energies, forces and stresses, and our own optimiser moves the atoms and the cell, with the stress corrected for the finite cutoff.", "caveats": ["Holding 4f in the core can leave false steps in formation energy against La and Lu, which keep it in the valence. We haven't measured them in LAK. A frozen 4f shell overstates the lanthanides' contraction. In our r²SCAN tests against measured cells, insulators' volumes were typically 2% too large with Pr or Nd and 1 to 2% too small with Dy to Tm, against 0.5% too large with Y, La or Lu.", "Tb's filled 4f level can really lie above the anions' bands, and narrow the gap greatly. Tb₂O₃'s measured optical gap is 3.8 eV (quoted by Gillen et al., arXiv:1208.0503), while in our test HSE06 gave 5.1 with that shell frozen.", "Our PAW files hold the 4f electrons of Tb in the core, as those of a trivalent ion, so its 4f moments and levels are left out unless a method treats that shell by name."]}, "notes": ["Tb is calculated as trivalent, with its 4f electrons held in the core, so their moment and levels are left out.", "Holding 4f in the core can leave false steps in formation energy against La and Lu, which keep it in the valence. We haven't measured them in LAK. A frozen 4f shell overstates the lanthanides' contraction. In our r²SCAN tests against measured cells, insulators' volumes were typically 2% too large with Pr or Nd and 1 to 2% too small with Dy to Tm, against 0.5% too large with Y, La or Lu. Tb's filled 4f level can really lie above the anions' bands, and narrow the gap greatly. Tb₂O₃'s measured optical gap is 3.8 eV (quoted by Gillen et al., arXiv:1208.0503), while in our test HSE06 gave 5.1 with that shell frozen."], "structure": {"cell": {"a": 6.368, "c": 12.395}, "sites": [["Tb", "2a", 0, 0, 0], ["Tb", "4b", "1/3", "2/3", 0.0354], ["In", "6c", 0.3334, 0, 0.2699], ["O", "2a", 0, 0, 0.3017], ["O", "4b", "1/3", "2/3", 0.2419], ["O", "6c", 0.3055, 0, 0.0991], ["O", "6c", 0.3629, 0, 0.4387]], "relaxed_in": "LAK", "starting_structure": "a measured one from the Crystallography Open Database", "before_relaxation": {"space_group": "P6_3cm", "cell": {"a": 6.309, "c": 12.307}, "sites": [["Tb", "2a", 0, 0, 0], ["Tb", "4b", "1/3", "2/3", 0.0321], ["In", "6c", 0.334, 0, 0.2688], ["O", "2a", 0, 0, 0.3], ["O", "4b", "1/3", "2/3", 0.246], ["O", "6c", 0.317, 0, 0.1001], ["O", "6c", 0.3654, 0, 0.4367]]}}, "values": {"volume_Å3_per_atom": 14.51, "density_g_per_cm3": 7.36, "formation_energy_eV_per_atom": -2.916, "band_gap_eV": 2.66, "least_direct_gap_eV": 2.81, "magnetic_order_without_4f_moments": "none"}, "measured": ["Measured at an unlisted temperature: a = 6.309 Å and c = 12.307 Å (Min et al., Crystals, 2023; COD 1568586). The relaxed volume is 2.6% larger. In the measured cell, the relaxed fractional coordinates put every atom within 0.08 Å of its measured place."], "notes_on_the_results": {"notes": ["Relaxed TbInO₃: space group P6_3cm, 30 atoms in the primitive cell, 14.51 Å³ per atom, 7.36 g/cm³", "Neighbours: Tb1 and Tb2 have 7 O at 2.30 to 2.56 Å. In has 5 O at 2.10 to 2.16 Å [InO₅ trigonal bipyramid]. O1 and O2 have 3 In at 2.15 to 2.16 Å and 1 Tb at 2.46 to 2.56 Å. O3 and O4 have 1 In at 2.10 to 2.12 Å and 3 Tb at 2.30 to 2.43 Å. The shortest Tb–In distance is 3.56 Å, In–In 3.68 Å and Tb–Tb 3.68 Å.", "Formation energy: −2.916 eV per atom, from hcp Tb (space group P6_3/mmc, with weak ferromagnetic 5d moments in LAK), tetragonal In (space group I4/mmm) and O₂ molecules.", "Magnetism: no moments survive from a start with parallel spins. Tb's 4f moment is left out, since its 4f electrons are held in the core.", "Band gap (LAK): 2.66 eV, indirect, from a point near k = (0.4, 0, 0) to Γ. The least direct gap is 2.81 eV, at Γ. Here k is in the reciprocal axes of the conventional cell."]}, "run_times": {"this_calculation": ["The learned potential PET-OMat, first guess at the structure, which DFT may not use (30 atoms): 9 s on 4 vCPUs (AMD EPYC).", "VASP, LAK single point (30 atoms, 18 k-points, spin-polarised, light settings): 17 min on 4 vCPUs (AMD EPYC).", "VASP, LAK single point (30 atoms, 75 k-points): 8.8 min on 16 vCPUs (Intel Xeon).", "The learned potential PET-OMat, finite-difference Hessian to precondition DFT's relaxation (30 atoms): 10 s on 4 vCPUs (AMD EPYC).", "VASP, LAK relaxation (30 atoms, 18 k-points, 4 steps): 8.3 min on 16 vCPUs (Intel Xeon).", "VASP, LAK single point with band energies (30 atoms, 32 k-points, bands at 53 k-points): 16 min on 16 vCPUs (Intel Xeon).", "Together these used 10 vCPU-hours."]}}